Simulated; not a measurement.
{"formula": "SrCa4La", "space_group": "P4/mmm", "property": "orbital make-up of the electronic states", "method": {"name": "r²SCAN, with Löwdin's projections of the states", "program": "our DFT code", "known_error": "In our tests on 61 crystals, our DFT code and VASP agreed within 0.05 eV on a centre and 1 point on a share nine times in ten, but another choice of orbitals often changes a share by 10 to 60% of itself, and typically moves a centre by 0.1 eV, or by 0.3 for an early metal's d and 0.7 for a metal's p."}, "notes": ["Our DFT code projects the states on free atoms' orbitals, made orthogonal by Löwdin's method, and our own script averages over energy, so counts and shares are approximate.", "A shell's centre is the mean energy of the middle 80% of its filled states, over all its element's atoms, and its marks are the means around their 10% and 90% points. Its count includes its share of the bonds, so a formally empty shell has one too.", "Energies are from the Fermi level, and states are counted down to −12 eV, or −17 for La 5d. A shell may have gaps between its marks, so its centre is a mean and needn't be a level. Weight in a distant band can pull a mark far out, and the centre too.", "Densities of states are of both spins, and are converged to about 5%, except beside narrow peaks and in dips. Those at the Fermi level are averaged over about 0.1 eV, so beside a steep edge they take in its tail.", "The rest of the states lies in shells that aren't named, such as most elements' outer s, or in no orbital, as between the atoms. Most metals' empty p shells aren't projected on, so their neighbours' counts and shares take in part of that weight.", "The empty d shells of Sr and Ca are projected on for the shares, and not for the counts.", "The d shells of Sr, Ca and La are wide enough to take in part of the neighbours' states, so their weight in the filled states and at the Fermi level can be too high.", "The f shell of La is empty in the free atom, so its count is mixed in from other states, and its weight in the filled states and at the Fermi level depends much on the projection.", "The remaining notes are on the crystal's structure and ground state.", "r²SCAN can give a metal moments that are too large, or that the real one lacks, and can choose the wrong order."], "structure": {"cell": {"a": 4.053, "c": 16.334}, "sites": [["Sr", "1a", 0, 0, 0], ["Ca", "2g", 0, 0, 0.345], ["Ca", "2h", 0.5, 0.5, 0.183], ["La", "1d", 0.5, 0.5, 0.5]], "relaxed_in": "r²SCAN", "starting_structure": "a calculated one from the Alexandria database"}, "values": {"filled_shells": {"La 5d": {"electrons_per_atom": 2.7, "centre_eV": -0.77, "lower_mark_eV": -1.6, "upper_mark_eV": -0.2}, "La 4f": {"electrons_per_atom": 0.1, "centre_eV": -0.41, "lower_mark_eV": -1.0, "upper_mark_eV": -0.1}}, "states_at_the_fermi_level_per_eV_per_atom": 0.92, "mean_states_per_eV_per_atom_in_ranges_from_the_fermi_level": {"−1.5 to 0 eV": 0.93, "−0.3 to 0 eV": 0.87, "0 to 0.3 eV": 1.21, "0 to 1.5 eV": 1.78}, "shares_at_the_fermi_level_percent": {"Ca 3d": 39, "La 5d": 19, "Sr 4d": 15, "La 4f": 2, "the rest": 24}, "states_at_the_fermi_level_per_eV_per_atom_of_its_element": {"Sr 4d": 0.82, "Ca 3d": 0.55, "La 5d": 1.07, "La 4f": 0.13}}, "ground_state": {"method": "r²SCAN", "program": "our DFT code", "energy_above_hull_meV_per_atom": 44, "magnetic_order": "ferromagnetic"}, "notes_on_the_results": {"notes": ["Within 1.5 eV of the Fermi level the density of states, per eV and atom and averaged over about 0.1 eV, is highest (3.31) at the upper end of that range. Within 1.5 eV of the Fermi level it is lowest (0.61) at the lower end of that range."]}, "run_times": {"this_property": ["Our DFT code, r²SCAN single point with density of states, 2 runs (6 atoms, 243 k-points, 1,024-point k-mesh for the density of states, spin-polarised): 33 s each on 16 vCPUs (AMD EPYC).", "Of these, the runs added for the analysis of the shells (methods run: r²SCAN) used 8.8 vCPU-minutes.", "Of these, the runs added for the analysis of the Fermi level (methods run: r²SCAN) used 8.8 vCPU-minutes.", "A calculation may also rest on runs that weren't added for it."]}}